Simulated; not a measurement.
{"formula": "NbOCl3", "space_group": "P4_2/mnm", "property": "electronic permittivity and Born charges", "method": {"name": "HSE06 perturbation theory, with the ions held, on the structure from r²SCAN+rVV10", "program": "dft", "known_error": "In our tests of HSE06 on 19 crystals without moments, the electronic permittivity was typically 2% from the measured one, and at worst 35% too low."}, "notes": ["The indices and the reflectance, at normal incidence, hold well below the gap and above the vibrations, and the polarisability is by Clausius and Mossotti's relation. A single permittivity is a mean over directions, and the single index and the reflectance follow from the mean electronic permittivity. The principal indices are listed lowest first, and the birefringence is their spread.", "Tensors have x along a and y in the plane of a and b, and a Born tensor is that of the atom at its site's listed position, with a row for each direction of the field. An element's sites are numbered in the structure's order.", "The remaining notes are on the crystal's structure and ground state.", "A measured crystal that otherwise matches it is reported with a distortion to a lower symmetry, which the calculated one lacks.", "The gap of a halide in r²SCAN+rVV10 is typically 25 to 35% too narrow, by our tests."], "caution": "Some of these results are doubtful; see the notes after them.", "structure": {"cell": {"a": 10.909, "c": 3.789}, "sites": [["Nb", "4f", 0.1273, 0.1273, 0], ["O", "4g", 0.3879, 0.6121, 0], ["Cl", "4g", 0.1069, 0.8931, 0], ["Cl", "8i", 0.108, 0.3352, 0]], "relaxed_in": "r²SCAN+rVV10", "starting_structure": "a calculated one from the Materials Project"}, "values": {"electronic_permittivity": 3.99, "refractive_index": 2.0, "principal_refractive_indices": [1.913, 1.913, 2.153], "birefringence": 0.24, "reflectance_below_the_gap": 0.111, "electronic_polarisability_Å3_per_formula_unit": 13.4, "electronic_permittivity_tensor": [[3.66, 0, 0], [0, 3.66, 0], [0, 0, 4.64]], "born_charges_e": [{"site": "Nb", "mean": 6.63, "tensor": [[4.6, 0.45, 0], [0.45, 4.6, 0], [0, 0, 10.69]]}, {"site": "O", "mean": -3.63, "tensor": [[-0.84, 0.2, 0], [0.2, -0.84, 0], [0, 0, -9.22]]}, {"site": "Cl1", "mean": -1.19, "tensor": [[-1.49, -0.42, 0], [-0.42, -1.49, 0], [0, 0, -0.6]]}, {"site": "Cl2", "mean": -0.9, "tensor": [[-0.28, 0.01, 0], [0.17, -1.99, 0], [0, 0, -0.44]]}]}, "ground_state": {"method": "r²SCAN+rVV10", "program": "dft", "energy_above_hull_meV_per_atom": 5, "magnetic_order": "none"}, "notes_on_the_results": {"notes": ["The structure's stability wasn't tested in HSE06. In r²SCAN+rVV10 a vibration at Γ is imaginary, at 135i cm⁻¹.", "The remaining notes are on the crystal's structure and ground state.", "The crystal lies 5 meV per atom above another structure of this formula, a measured one (COD 1535257) in space group P-42_1m."]}, "run_times": {"this_property": ["HSE06 single point (20 atoms, 12 k-points): 8 s on 16 vCPUs (AMD EPYC).", "HSE06 DFPT permittivity and Born charges with their ground state (20 atoms, 12 k-points, further k-points of its own for the field's response): 2.5 min on 32 vCPUs (Intel Xeon).", "Together these used 84 vCPU-minutes."]}}